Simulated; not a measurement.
{"formula": "NaMg2(SO3)2(OH)·H2O", "space_group": "P-1", "property": "infrared spectrum", "method": {"name": "r²SCAN+rVV10, from the harmonic vibrations at Γ and the Born charges, with the response to a field in r²SCAN", "program": "dft", "known_error": "In our tests of r²SCAN on 200 measured infrared and Raman lines of 41 crystals, half of the frequencies were within 1.6% and nine in ten within 7%, soft ones worst, but no intensity was compared with a measurement."}, "notes": ["By symmetry, the optical modes are 45Ag, seen in Raman spectra alone; and 48Au, seen in infrared spectra alone.", "Only a few kinds of bond are examined in naming a mode's motion, so it may also stretch others.", "The lines are at their harmonic, transverse frequencies. Stability away from Γ wasn't calculated. Intensities are areas, averaged over directions and for a mole of the formula as it's written. A relative one has the largest as 100, and is null where symmetry forbids the line. Only the main shares of the kinetic energy are given.", "Harmonic stretches of bonds to H lie several per cent above the real ones.", "The remaining notes are on the crystal's structure and ground state.", "The gap in r²SCAN+rVV10 is typically 20 to 30% too narrow, by our tests."], "values": {"infrared_active_lines": 48, "strongest_line_cm-1": 3385, "its_intensity_km_per_mol": 1855, "total_intensity_km_per_mol": 10559, "highest_polar_longitudinal_frequency_cm-1": 3672, "lines": [{"frequency_cm-1": 84, "symmetry": "Ag", "relative_intensity": null, "raman_active": true, "kinetic_energy": "Na 81%, O 17%"}, {"frequency_cm-1": 84, "symmetry": "Au", "relative_intensity": 2, "raman_active": false, "kinetic_energy": "O 47%, Na 42%"}, {"frequency_cm-1": 108, "symmetry": "Au", "relative_intensity": 1, "raman_active": false, "kinetic_energy": "O 45%, Na 29%"}, {"frequency_cm-1": 112, "symmetry": "Ag", "relative_intensity": null, "raman_active": true, "kinetic_energy": "O 53%, S 26%, Na 16%", "motion": "shifts SO₃ groups"}, {"frequency_cm-1": 113, "symmetry": "Au", "relative_intensity": 1, "raman_active": false, "kinetic_energy": "O 54%, Na 23%"}, {"frequency_cm-1": 119, "symmetry": "Ag", "relative_intensity": null, "raman_active": true, "kinetic_energy": "O 70%, S 16%"}, {"frequency_cm-1": 125, "symmetry": "Ag", "relative_intensity": null, "raman_active": true, "kinetic_energy": "O 45%, S 33%, Mg 16%"}, {"frequency_cm-1": 137, "symmetry": "Au", "relative_intensity": 0, "raman_active": false, "kinetic_energy": "Na 52%, O 29%"}, {"frequency_cm-1": 140, "symmetry": "Au", "relative_intensity": 0, "raman_active": false, "kinetic_energy": "O 78%"}, {"frequency_cm-1": 142, "symmetry": "Ag", "relative_intensity": null, "raman_active": true, "kinetic_energy": "O 69%, Na 15%"}, {"frequency_cm-1": 149, "symmetry": "Ag", "relative_intensity": null, "raman_active": true, "kinetic_energy": "O 63%, S 23%", "motion": "shifts SO₃ groups"}, {"frequency_cm-1": 154, "symmetry": "Ag", "relative_intensity": null, "raman_active": true, "kinetic_energy": "O 63%, S 17%"}, {"frequency_cm-1": 158, "symmetry": "Au", "relative_intensity": 2, "raman_active": false, "kinetic_energy": "O 70%, S 17%"}, {"frequency_cm-1": 160, "symmetry": "Ag", "relative_intensity": null, "raman_active": true, "kinetic_energy": "O 82%"}, {"frequency_cm-1": 169, "symmetry": "Au", "relative_intensity": 1, "raman_active": false, "kinetic_energy": "O 35%, Na 27%, Mg 20%"}, {"frequency_cm-1": 171, "symmetry": "Ag", "relative_intensity": null, "raman_active": true, "kinetic_energy": "O 61%, Na 24%", "motion": "turns SO₃ groups"}, {"frequency_cm-1": 181, "symmetry": "Au", "relative_intensity": 0, "raman_active": false, "kinetic_energy": "O 49%, S 21%, Mg 21%"}, {"frequency_cm-1": 191, "symmetry": "Ag", "relative_intensity": null, "raman_active": true, "kinetic_energy": "O 41%, Na 33%, S 25%"}, {"frequency_cm-1": 193, "symmetry": "Au", "relative_intensity": 0, "raman_active": false, "kinetic_energy": "O 61%"}, {"frequency_cm-1": 204, "symmetry": "Au", "relative_intensity": 3, "raman_active": false, "kinetic_energy": "O 62%, Mg 25%"}, {"frequency_cm-1": 207, "symmetry": "Au", "relative_intensity": 2, "raman_active": false, "kinetic_energy": "O 52%, Mg 30%"}, {"frequency_cm-1": 213, "symmetry": "Ag", "relative_intensity": null, "raman_active": true, "kinetic_energy": "O 49%, S 32%, Na 17%", "motion": "shifts SO₃ groups"}, {"frequency_cm-1": 221, "symmetry": "Ag", "relative_intensity": null, "raman_active": true, "kinetic_energy": "O 58%, S 20%, Na 18%"}, {"frequency_cm-1": 225, "symmetry": "Au", "relative_intensity": 1, "raman_active": false, "kinetic_energy": "O 61%, Mg 32%"}, {"frequency_cm-1": 231, "symmetry": "Ag", "relative_intensity": null, "raman_active": true, "kinetic_energy": "O 73%"}, {"frequency_cm-1": 232, "symmetry": "Au", "relative_intensity": 2, "raman_active": false, "kinetic_energy": "O 52%, Na 24%"}, {"frequency_cm-1": 239, "symmetry": "Au", "relative_intensity": 5, "raman_active": false, "kinetic_energy": "O 40%, Na 27%, Mg 25%"}, {"frequency_cm-1": 241, "symmetry": "Ag", "relative_intensity": null, "raman_active": true, "kinetic_energy": "O 53%, Na 31%"}, {"frequency_cm-1": 252, "symmetry": "Ag", "relative_intensity": null, "raman_active": true, "kinetic_energy": "Mg 46%, O 46%"}, {"frequency_cm-1": 267, "symmetry": "Au", "relative_intensity": 12, "raman_active": false, "kinetic_energy": "O 44%, Mg 37%"}, {"frequency_cm-1": 271, "symmetry": "Ag", "relative_intensity": null, "raman_active": true, "kinetic_energy": "O 77%", "motion": "turns SO₃ groups"}, {"frequency_cm-1": 284, "symmetry": "Ag", "relative_intensity": null, "raman_active": true, "kinetic_energy": "O 88%"}, {"frequency_cm-1": 288, "symmetry": "Au", "relative_intensity": 4, "raman_active": false, "kinetic_energy": "O 56%, Mg 28%"}, {"frequency_cm-1": 288, "symmetry": "Ag", "relative_intensity": null, "raman_active": true, "kinetic_energy": "O 57%, Mg 36%"}, {"frequency_cm-1": 294, "symmetry": "Au", "relative_intensity": 6, "raman_active": false, "kinetic_energy": "O 65%, Mg 22%"}, {"frequency_cm-1": 300, "symmetry": "Ag", "relative_intensity": null, "raman_active": true, "kinetic_energy": "O 79%", "motion": "turns SO₃ groups"}, {"frequency_cm-1": 310, "symmetry": "Au", "relative_intensity": 0, "raman_active": false, "kinetic_energy": "Mg 55%, O 39%", "motion": "stretches Mg–O"}, {"frequency_cm-1": 319, "symmetry": "Au", "relative_intensity": 1, "raman_active": false, "kinetic_energy": "O 55%, Mg 38%", "motion": "stretches Mg–O"}, {"frequency_cm-1": 325, "symmetry": "Au", "relative_intensity": 1, "raman_active": false, "kinetic_energy": "O 56%, Mg 36%", "motion": "stretches Mg–O"}, {"frequency_cm-1": 342, "symmetry": "Ag", "relative_intensity": null, "raman_active": true, "kinetic_energy": "O 89%", "motion": "shifts OH groups"}, {"frequency_cm-1": 351, "symmetry": "Au", "relative_intensity": 1, "raman_active": false, "kinetic_energy": "Mg 66%, O 29%", "motion": "stretches Mg–O"}, {"frequency_cm-1": 364, "symmetry": "Ag", "relative_intensity": null, "raman_active": true, "kinetic_energy": "O 83%", "motion": "shifts OH groups"}, {"frequency_cm-1": 378, "symmetry": "Au", "relative_intensity": 10, "raman_active": false, "kinetic_energy": "Mg 71%, O 27%", "motion": "stretches Mg–O"}, {"frequency_cm-1": 397, "symmetry": "Au", "relative_intensity": 13, "raman_active": false, "kinetic_energy": "O 51%, Mg 46%", "motion": "stretches Mg–O"}, {"frequency_cm-1": 405, "symmetry": "Ag", "relative_intensity": null, "raman_active": true, "kinetic_energy": "Mg 60%, O 32%", "motion": "stretches Mg–O"}, {"frequency_cm-1": 411, "symmetry": "Au", "relative_intensity": 14, "raman_active": false, "kinetic_energy": "Mg 61%, O 31%", "motion": "stretches Mg–O"}, {"frequency_cm-1": 422, "symmetry": "Au", "relative_intensity": 14, "raman_active": false, "kinetic_energy": "O 49%, Mg 46%", "motion": "stretches Mg–O"}, {"frequency_cm-1": 428, "symmetry": "Ag", "relative_intensity": null, "raman_active": true, "kinetic_energy": "O 57%, Mg 38%", "motion": "stretches Mg–O"}, {"frequency_cm-1": 446, "symmetry": "Au", "relative_intensity": 11, "raman_active": false, "kinetic_energy": "O 56%, Mg 41%", "motion": "stretches Mg–O"}, {"frequency_cm-1": 454, "symmetry": "Ag", "relative_intensity": null, "raman_active": true, "kinetic_energy": "O 70%, Mg 26%", "motion": "stretches Mg–O"}, {"frequency_cm-1": 475, "symmetry": "Ag", "relative_intensity": null, "raman_active": true, "kinetic_energy": "O 85%", "motion": "bends SO₃ groups"}, {"frequency_cm-1": 478, "symmetry": "Au", "relative_intensity": 2, "raman_active": false, "kinetic_energy": "O 84%", "motion": "bends SO₃ groups"}, {"frequency_cm-1": 481, "symmetry": "Au", "relative_intensity": 7, "raman_active": false, "kinetic_energy": "O 55%, Mg 39%", "motion": "stretches Mg–O"}, {"frequency_cm-1": 487, "symmetry": "Ag", "relative_intensity": null, "raman_active": true, "kinetic_energy": "O 84%", "motion": "bends SO₃ groups"}, {"frequency_cm-1": 490, "symmetry": "Au", "relative_intensity": 1, "raman_active": false, "kinetic_energy": "O 83%", "motion": "bends SO₃ groups"}, {"frequency_cm-1": 531, "symmetry": "Ag", "relative_intensity": null, "raman_active": true, "kinetic_energy": "O 88%", "motion": "bends SO₃ groups"}, {"frequency_cm-1": 534, "symmetry": "Au", "relative_intensity": 2, "raman_active": false, "kinetic_energy": "O 87%", "motion": "bends SO₃ groups"}, {"frequency_cm-1": 545, "symmetry": "Ag", "relative_intensity": null, "raman_active": true, "kinetic_energy": "O 82%, S 18%", "motion": "bends SO₃ groups"}, {"frequency_cm-1": 558, "symmetry": "Au", "relative_intensity": 0, "raman_active": false, "kinetic_energy": "O 76%, S 15%", "motion": "bends SO₃ groups"}, {"frequency_cm-1": 642, "symmetry": "Au", "relative_intensity": 6, "raman_active": false, "kinetic_energy": "O 47%, S 26%, H 26%", "motion": "bends SO₃ groups"}, {"frequency_cm-1": 646, "symmetry": "Ag", "relative_intensity": null, "raman_active": true, "kinetic_energy": "O 54%, S 24%, H 21%", "motion": "bends SO₃ groups"}, {"frequency_cm-1": 652, "symmetry": "Au", "relative_intensity": 2, "raman_active": false, "kinetic_energy": "H 69%, O 20%", "motion": "turns H₂O groups"}, {"frequency_cm-1": 656, "symmetry": "Ag", "relative_intensity": null, "raman_active": true, "kinetic_energy": "H 45%, O 39%"}, {"frequency_cm-1": 662, "symmetry": "Au", "relative_intensity": 4, "raman_active": false, "kinetic_energy": "O 71%, S 25%", "motion": "bends SO₃ groups"}, {"frequency_cm-1": 664, "symmetry": "Ag", "relative_intensity": null, "raman_active": true, "kinetic_energy": "O 45%, H 36%, S 19%", "motion": "bends SO₃ groups"}, {"frequency_cm-1": 746, "symmetry": "Ag", "relative_intensity": null, "raman_active": true, "kinetic_energy": "H 83%, O 16%", "motion": "turns H₂O groups"}, {"frequency_cm-1": 746, "symmetry": "Ag", "relative_intensity": null, "raman_active": true, "kinetic_energy": "H 93%"}, {"frequency_cm-1": 756, "symmetry": "Au", "relative_intensity": 12, "raman_active": false, "kinetic_energy": "H 91%"}, {"frequency_cm-1": 763, "symmetry": "Au", "relative_intensity": 28, "raman_active": false, "kinetic_energy": "H 90%", "motion": "turns H₂O groups"}, {"frequency_cm-1": 884, "symmetry": "Ag", "relative_intensity": null, "raman_active": true, "kinetic_energy": "O 61%, S 34%", "motion": "stretches S–O antisymmetrically"}, {"frequency_cm-1": 891, "symmetry": "Au", "relative_intensity": 60, "raman_active": false, "kinetic_energy": "O 63%, S 33%", "motion": "stretches S–O antisymmetrically"}, {"frequency_cm-1": 899, "symmetry": "Au", "relative_intensity": 38, "raman_active": false, "kinetic_energy": "O 45%, S 30%, H 26%", "motion": "stretches S–O antisymmetrically"}, {"frequency_cm-1": 903, "symmetry": "Ag", "relative_intensity": null, "raman_active": true, "kinetic_energy": "H 39%, O 37%, S 25%", "motion": "stretches S–O antisymmetrically"}, {"frequency_cm-1": 909, "symmetry": "Au", "relative_intensity": 36, "raman_active": false, "kinetic_energy": "O 45%, S 31%, H 24%", "motion": "stretches S–O antisymmetrically"}, {"frequency_cm-1": 946, "symmetry": "Ag", "relative_intensity": null, "raman_active": true, "kinetic_energy": "O 41%, H 38%, S 20%", "motion": "stretches S–O"}, {"frequency_cm-1": 952, "symmetry": "Ag", "relative_intensity": null, "raman_active": true, "kinetic_energy": "O 51%, S 25%, H 24%", "motion": "stretches S–O"}, {"frequency_cm-1": 955, "symmetry": "Au", "relative_intensity": 24, "raman_active": false, "kinetic_energy": "O 63%, S 28%", "motion": "stretches S–O"}, {"frequency_cm-1": 964, "symmetry": "Au", "relative_intensity": 6, "raman_active": false, "kinetic_energy": "O 65%, S 25%", "motion": "stretches S–O"}, {"frequency_cm-1": 969, "symmetry": "Ag", "relative_intensity": null, "raman_active": true, "kinetic_energy": "O 43%, H 40%, S 17%", "motion": "stretches S–O"}, {"frequency_cm-1": 988, "symmetry": "Au", "relative_intensity": 3, "raman_active": false, "kinetic_energy": "H 69%, O 21%"}, {"frequency_cm-1": 996, "symmetry": "Ag", "relative_intensity": null, "raman_active": true, "kinetic_energy": "O 57%, S 27%, H 15%", "motion": "stretches S–O"}, {"frequency_cm-1": 999, "symmetry": "Au", "relative_intensity": 6, "raman_active": false, "kinetic_energy": "H 54%, O 30%"}, {"frequency_cm-1": 1007, "symmetry": "Ag", "relative_intensity": null, "raman_active": true, "kinetic_energy": "O 46%, H 35%, S 19%", "motion": "stretches S–O"}, {"frequency_cm-1": 1038, "symmetry": "Au", "relative_intensity": 19, "raman_active": false, "kinetic_energy": "O 68%, S 29%", "motion": "stretches S–O"}, {"frequency_cm-1": 1050, "symmetry": "Ag", "relative_intensity": null, "raman_active": true, "kinetic_energy": "O 68%, S 28%", "motion": "stretches S–O"}, {"frequency_cm-1": 1660, "symmetry": "Au", "relative_intensity": 13, "raman_active": false, "kinetic_energy": "H 93%", "motion": "bends H₂O groups"}, {"frequency_cm-1": 1661, "symmetry": "Ag", "relative_intensity": null, "raman_active": true, "kinetic_energy": "H 93%", "motion": "bends H₂O groups"}, {"frequency_cm-1": 3376, "symmetry": "Ag", "relative_intensity": null, "raman_active": true, "kinetic_energy": "H 95%", "motion": "stretches O–H"}, {"frequency_cm-1": 3377, "symmetry": "Au", "relative_intensity": 60, "raman_active": false, "kinetic_energy": "H 95%", "motion": "stretches O–H"}, {"frequency_cm-1": 3385, "symmetry": "Ag", "relative_intensity": null, "raman_active": true, "kinetic_energy": "H 92%", "motion": "stretches O–H antisymmetrically"}, {"frequency_cm-1": 3385, "symmetry": "Au", "relative_intensity": 100, "raman_active": false, "kinetic_energy": "H 93%", "motion": "stretches O–H antisymmetrically"}, {"frequency_cm-1": 3662, "symmetry": "Au", "relative_intensity": 29, "raman_active": false, "kinetic_energy": "H 94%", "motion": "stretches O–H"}, {"frequency_cm-1": 3665, "symmetry": "Ag", "relative_intensity": null, "raman_active": true, "kinetic_energy": "H 94%", "motion": "stretches O–H"}]}, "structure": {"cell": {"a": 6.278, "b": 7.675, "c": 8.815, "alpha": 100.29, "beta": 109.63, "gamma": 112.26}, "sites": [["Na", "2i", 0.0679, 0.178, 0.4141], ["Mg", "1a", 0, 0, 0], ["Mg", "1d", 0.5, 0, 0], ["Mg", "2i", 0.3186, 0.8273, 0.3102], ["H", "2i", 0.0518, 0.5567, 0.7679], ["H", "2i", 0.1167, 0.7133, 0], ["H", "2i", 0.1992, 0.4439, 0.2296], ["S", "2i", 0.2571, 0.2582, 0.7999], ["S", "2i", 0.4359, 0.6964, 0.6534], ["O", "2i", 0.0156, 0.8319, 0.3449], ["O", "2i", 0.0987, 0.5168, 0.2141], ["O", "2i", 0.2138, 0.8542, 0.0722], ["O", "2i", 0.2337, 0.0865, 0.8756], ["O", "2i", 0.2861, 0.2509, 0.2307], ["O", "2i", 0.322, 0.7466, 0.7734], ["O", "2i", 0.4054, 0.2444, 0.6977], ["O", "2i", 0.4698, 0.8596, 0.5711]], "relaxed_in": "r²SCAN+rVV10", "starting_structure": "a calculated one from the Materials Project"}, "ground_state": {"method": "r²SCAN+rVV10", "program": "dft", "energy_above_hull_meV_per_atom": 50, "magnetic_order": "none"}, "notes_on_the_results": {"notes": ["The Born charges, as means over directions and each element's atoms, are 1.09 for Na, 2.17 for Mg, 0.61 for H, 2.28 for S and −1.48 for O. A line's dipole needn't follow from the mean Born charges, since their principal values run from 0.33 to 1.27 for H, from 1.37 to 2.84 for S and from −2.73 to −0.81 for O."]}, "run_times": {"this_property": ["r²SCAN+rVV10 finite-difference Γ-point phonons with their ground state (32 atoms, 36 k-points): 13 min on 16 vCPUs (Intel Xeon).", "r²SCAN DFPT permittivity and Born charges with their ground state (32 atoms, 36 k-points, further k-points of its own for the field's response): 23 s on 16 vCPUs (AMD EPYC).", "Together these used 3.5 vCPU-hours."]}}